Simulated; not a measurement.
{"material": "amorphous Zn₇₄W₂₀In₆ oxide", "nominal_atomic_percent": {"In": 2.47, "O": 58.85, "W": 8.23, "Zn": 30.45}, "how_its_cells_were_made": "The learned potential PET-MAD-S 1.6 cooled 6 melts of about 98 atoms (starting temperature 2300 to 4400 K) at 51 to 96 K/ps, with its pressure corrected to DFT's, to 45% of their starting temperature, and then to 300 K in a few ps. VASP, in r²SCAN+rVV10 without spin, then relaxed each glass's atoms and volume at 0 K. Springs kept the hot anions from pairing. So fast a quench leaves more disorder than a real glass has, and the composition may really crystallise or unmix.", "cell": "Number 1 of 6. One cell's values scatter about the glass's.", "atoms_in_the_cell": {"In": 2, "O": 57, "W": 8, "Zn": 30}, "structure": {"method": "A learned potential's quench, last relaxed in r²SCAN+rVV10 by our DFT code.", "cubic_cell_side_angstrom": 10.956, "positions_angstrom": {"In": [[6.46, 1.75, 3.62], [6.11, 9.05, 3.73]], "O": [[6.85, 10.84, 2.98], [4.72, 2.89, 10.15], [8.89, 9.48, 1.24], [7.81, 8.25, 8.12], [7.07, 5.48, 9.2], [0.19, 9.53, 8.56], [3.08, 0.98, 9.78], [1.67, 3.43, 9.17], [2.96, 0.3, 6.81], [2.84, 8.88, 8.58], [10.8, 7.91, 1.95], [10.61, 1.08, 6.28], [0.7, 10.6, 0.51], [5.12, 10.77, 0.13], [8.13, 7.95, 3.33], [1.91, 1.03, 4.27], [5.17, 7.64, 10.25], [1.46, 3.03, 0.68], [8.44, 0.05, 7.65], [2.7, 5.65, 10.1], [8.21, 7.01, 0.43], [1.11, 6.75, 6.92], [9.67, 1.31, 1.45], [5.86, 8.65, 1.7], [3.67, 5.45, 5.74], [5.05, 7.35, 7.3], [5.52, 0.1, 7.92], [2.55, 8.42, 0.31], [9.41, 6.09, 7.12], [4.62, 1.1, 4.78], [0.58, 3.32, 3.6], [5.59, 7.12, 4.44], [6.62, 5.16, 6.37], [5.47, 2.19, 1.61], [1.67, 9.44, 5.47], [7.17, 1.96, 5.67], [3.15, 3.79, 3.34], [3.97, 9.51, 4.3], [9.68, 9.03, 5.96], [10.65, 5.08, 9.97], [10.59, 1.58, 9.54], [10.69, 10.48, 3.33], [8.87, 3.11, 8.17], [1.17, 5.45, 1.35], [2.63, 6.8, 3.2], [9.19, 5.54, 2.4], [0.09, 5.96, 4.51], [3.02, 1.13, 1.53], [5.68, 3.77, 4.14], [5.92, 5.08, 1.22], [0.7, 3.96, 6.69], [9.35, 4.0, 5.47], [7.73, 0.55, 10.63], [6.85, 9.49, 5.68], [8.09, 3.04, 3.16], [4.27, 2.91, 6.94], [8.07, 3.69, 10.94]], "W": [[1.33, 4.64, 10.66], [5.23, 6.24, 5.94], [3.18, 0.05, 5.09], [9.11, 7.3, 2.02], [10.89, 5.58, 6.25], [8.19, 9.41, 6.83], [10.23, 10.64, 1.64], [4.35, 1.43, 0.39]], "Zn": [[1.4, 9.39, 10.02], [1.3, 1.43, 10.48], [9.77, 3.95, 3.52], [1.35, 8.65, 7.29], [7.58, 4.14, 1.77], [0.53, 2.48, 5.3], [1.65, 5.11, 3.4], [6.83, 0.27, 9.13], [6.15, 6.94, 0.84], [4.76, 4.33, 2.51], [6.18, 4.12, 10.33], [10.46, 0.26, 8.16], [10.79, 3.23, 8.41], [7.45, 3.94, 4.97], [10.92, 10.4, 5.22], [8.76, 5.41, 10.27], [8.89, 2.12, 6.48], [3.38, 7.34, 9.56], [5.63, 1.59, 6.71], [2.39, 8.11, 4.39], [6.36, 7.24, 8.84], [8.92, 2.04, 10.46], [3.79, 10.51, 8.47], [1.95, 2.43, 2.56], [4.33, 8.98, 0.61], [3.96, 3.5, 5.15], [7.06, 10.4, 1.12], [1.72, 7.36, 1.62], [8.07, 4.76, 7.67], [3.36, 2.77, 8.55]]}}, "density": {"method": "The volume that VASP's r²SCAN+rVV10 gave after the learned potential's quench.", "known_error": "It was 4% from the measured density (root mean square) in 45 oxide glasses and dense films.", "g_per_cm3": 5.78}, "thermal_conductivity": {"method": "Calculated by the harmonic theory of Allen and Feldman, in r²SCAN+rVV10 without spin, by our plane-wave PAW DFT code. That relaxed the cell's atoms again at its volume, to 0.003 eV/Å, and found its force constants by perturbation theory, at 500 eV and Γ. They were interpolated to 4×4×4 wavevectors, with the long-ranged forces of the Born charges. A mode's diffusivity sums its couplings to the others by the heat flux, and we gave that sum's delta function a Gaussian's standard deviation of 0.94 meV, which is four spacings of the lower half of the modes. The modes have Bose–Einstein statistics, and the structure is frozen at every temperature. Anharmonicity, the long free paths of sound waves, any electrons' heat and a film's interfaces are left out.", "known_error": "It usually reads low, and it failed its check on films. For about 55 bulk oxide glasses at room temperature, it gave a median 0.8 of the measured value, and 0.65 to 1.1 for eight in ten. About a quarter of those were measured as diffusivities, which we multiplied by our own heat capacities. For 19 oxide and nitride films the median was 0.8 too, but that range was 0.5 to 1.6, and it predicted the changes between one laboratory's films no better than assuming none. In–Zn and In–Ga–Zn oxides read 0.45 to 0.75, and no oxide of Hf or Zr could be checked. Other temperatures are nearly unchecked, and the cold values can be much lower still, as Si₃N₄'s was at 100 K.", "at_300_k_w_per_m_k": 0.583, "along_x_y_and_z_at_300_k_w_per_m_k": [0.587, 0.548, 0.613], "by_temperature_w_per_m_k": {"100 K": 0.376, "150 K": 0.465, "200 K": 0.52, "250 K": 0.557, "300 K": 0.583, "400 K": 0.615, "500 K": 0.633, "600 K": 0.644}}, "dielectric_response": {"method": "Perturbation theory in r²SCAN+rVV10 by our DFT code, on a shifted 2×2×2 mesh, with the ions' part from the harmonic modes at Γ. One soft mode can dominate that part in a cell.", "known_error": "These weren't themselves checked against measurements. In 356 oxide cells both constants were a median 2% above those of a method in VASP, whose static constant erred by about 25% against measured oxides. That one was 1.6 to 1.8 times too high for five of nine films with much La or Zr, and only 0.4 to 0.6 of the four highest measured constants, those of Nb₂O₅, SrTa₂O₆, LaLuO₃ and a bismuth borate.", "electronic_dielectric_constant": 3.76, "static_dielectric_constant": 11.9, "mean_born_charges_e": {"In": 3.62, "O": -1.89, "W": 4.61, "Zn": 2.12}}, "run_times": ["r²SCAN+rVV10 relaxation, perturbation theory with a field and Allen–Feldman sums in our DFT code (97 atoms): 597 s on 16 vCPUs (AMD EPYC)."]}